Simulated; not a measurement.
{"series": "Capture at the levels of Ni_Ge in rutile GeO₂", "what_changes": "the charge", "about": "These values are gathered from the members' own records, and the series may have further members that aren't given here. A pair of members is compared in the methods that have both. The methods disagree on it if two put it in opposite orders, each by more than any stated margin, and it's otherwise too close to tell if one is within that margin. Signs are counted likewise. A percentage is null where the mean size is within the margin. Agreement between methods doesn't show that they're right.", "quantities": [{"quantity": "the level above the valence band, in eV", "methods_and_checks": ["DFT, in supercells of 120 to 224 sites, with the screened hybrid HSE06, r²SCAN with 1/ε∞ of exact exchange (DD-r²SCAN), the middle-range hybrid HISS and plain r²SCAN. Each has its own band edges and its own curves, along the line between the two charges' minima. A small v is a vacancy. HSE06's levels passed their lab check, missing 55 measured ones, mostly in Si, Ge and GaN, by 0.13 eV on average (10% of the gap), while HISS's and r²SCAN's failed it. HSE06's differences within a host missed by 0.14 eV, nearly their own mean size, its only three in oxides were about 0.4 eV too shallow, and no gate oxide or silicon nitride was checked."], "members": [{"member": "(0/-1)", "HSE06": 1.16, "HISS": 1.39, "r²SCAN": 0.88}, {"member": "(-1/-2)", "note": "Its own record has further notes.", "HSE06": 2.2, "DD-r²SCAN": 2.42, "HISS": 2.51, "r²SCAN": 1.76}]}, {"quantity": "the mean of the two charges' relaxation energies, in eV", "methods_and_checks": ["DFT, in supercells of 120 to 224 sites, with the screened hybrid HSE06, r²SCAN with 1/ε∞ of exact exchange (DD-r²SCAN), the middle-range hybrid HISS and plain r²SCAN. Each has its own band edges and its own curves, along the line between the two charges' minima. A small v is a vacancy. These missed their lab check: 20 in HSE06, mostly in GaN, were too large by 0.17 eV on average (53% of their mean), as an offset and not a factor, though changes within a host were good to 28%."], "members": [{"member": "(0/-1)", "HSE06": 0.97, "DD-r²SCAN": 1.04, "HISS": 1.07, "r²SCAN": 0.85}, {"member": "(-1/-2)", "note": "Its own record has further notes.", "HSE06": 1.07, "DD-r²SCAN": 1.1, "HISS": 1.2, "r²SCAN": 0.92}], "agreement": {"margin": 0.03, "all methods": {"on_each_member's_sign": {"disagree": 0}, "on_each_pair's_order": {"disagree": 0}}, "DD-r²SCAN against HSE06": {"on_each_member's_sign": {"disagree": 0}, "on_each_pair's_order": {"disagree": 0}, "mean_difference": 0.05, "mean_absolute_difference_as_percent_of_the_mean_size": 4.9, "mean_absolute_difference_in_changes_between_members_as_percent_of_their_mean_size": 40.0}, "HISS against HSE06": {"on_each_member's_sign": {"disagree": 0}, "on_each_pair's_order": {"disagree": 0}, "mean_difference": 0.115, "mean_absolute_difference_as_percent_of_the_mean_size": 11.3, "mean_absolute_difference_in_changes_between_members_as_percent_of_their_mean_size": 30.0}, "r²SCAN against HSE06": {"on_each_member's_sign": {"disagree": 0}, "on_each_pair's_order": {"disagree": 0}, "mean_difference": -0.135, "mean_absolute_difference_as_percent_of_the_mean_size": 13.2, "mean_absolute_difference_in_changes_between_members_as_percent_of_their_mean_size": 30.0}}}, {"quantity": "the classical barrier to capturing an electron, in eV, where the level is in the gap and the curves give one under 2.5", "methods_and_checks": ["DFT, in supercells of 120 to 224 sites, with the screened hybrid HSE06, r²SCAN with 1/ε∞ of exact exchange (DD-r²SCAN), the middle-range hybrid HISS and plain r²SCAN. Each has its own band edges and its own curves, along the line between the two charges' minima. A small v is a vacancy. These missed their lab check: half of 16 in HSE06 were 0.12 to 2.3 eV where the measured activation energy is under 0.09, so a high one doesn't show that the real capture is slow."], "members": [{"member": "(0/-1)", "note": "HSE06's, DD-r²SCAN's, HISS's and r²SCAN's rest on an extended curve."}, {"member": "(-1/-2)", "note": "Its own record has further notes.", "HSE06": 0.05, "r²SCAN": 0.01}]}, {"quantity": "the classical barrier to capturing a hole, in eV, where the level is in the gap and the curves give one under 2.5", "methods_and_checks": ["DFT, in supercells of 120 to 224 sites, with the screened hybrid HSE06, r²SCAN with 1/ε∞ of exact exchange (DD-r²SCAN), the middle-range hybrid HISS and plain r²SCAN. Each has its own band edges and its own curves, along the line between the two charges' minima. A small v is a vacancy. These missed their lab check: half of 16 in HSE06 were 0.12 to 2.3 eV where the measured activation energy is under 0.09, so a high one doesn't show that the real capture is slow."], "members": [{"member": "(0/-1)", "HSE06": 0.01, "DD-r²SCAN": 0.04, "HISS": 0.03, "r²SCAN": 0.0}, {"member": "(-1/-2)", "note": "Its own record has further notes. HSE06's, DD-r²SCAN's and HISS's rest on an extended curve."}]}]}